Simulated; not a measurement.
{"formula": "La6MoO12", "space_group": "R-3", "property": "band gap's change with temperature", "method": {"name": "the non-adiabatic theory of Allen, Heine and Cardona, with r²SCAN's electrons and harmonic phonons from displaced atoms in a supercell, and a learned potential's thermal expansion", "program": "VASP 6.6.1, with our DFT code for the Born charges, the electronic permittivity and the expansion's effect on the gap; UPET 0.3.1 for the learned potentials; phonopy 4.13.0 to test the phonons; and our own scripts for the force constants, the longest polar waves, Fröhlich's estimate and the expansion", "known_error": "In our tests on tetrahedral group IV, III–V and II–VI semiconductors, 12 slopes near 300 K were typically 12% off measurement, mostly too gentle, and 15 zero-point shifts 40% off (most against the values in Miglio et al., arXiv:2011.12765), mostly too large in size, but other crystals may err far more: in LiH the method missed nearly all of the gap's measured fall from 0 to 300 K."}, "notes": ["Each shift, and each change of the cell, is from the static crystal, whose atoms are at rest. A band edge's shift is positive upward in energy. The edges' wave vectors are the ground state's, and a real or warm crystal may order its valleys otherwise. Excitons, spin–orbit coupling and the phonons' anharmonicity are left out.", "The thermal expansion is by the quasi-harmonic approximation to first order, in the learned potential PET-MAD, on a structure that the potential relaxed and DFT didn't. Its strains are put on the cell that is given, and DFT gives their effect on the gap.", "Such potentials' expansions are typically 10 to 20% off measurement, and sometimes far more, and they often err on which axis expands more.", "The phonons were calculated in one supercell, of 57 atoms and with one wave vector for its electrons, and interpolated to a mesh of 12×12×12, with a correction for longer polar waves.", "A broadening of the levels by 20 meV leaves the polar phonons' part of the slope unsure by about 20%, and usually too steep.", "r²SCAN puts the empty f bands of La too low, so its conduction edge may have more f character than the real one, and shift differently.", "Fröhlich's binding, αħω, is what the field of the polar phonons alone would give a carrier at its band edge, and is only for comparison. Its mass is the square of the mean of √m over directions and over the edge's bands, a polar phonon's energy from the edge.", "A band edge's k is in the reciprocal vectors of the cell that is given.", "The gap at 300 K is the ground state's gap plus the shift, so it has that gap's error.", "The remaining notes are on the crystal's structure and ground state.", "The gap in r²SCAN is typically 20 to 30% too narrow, by our tests."], "caution": "Some of these results are doubtful; see the notes after them.", "structure": {"cell": {"a": 10.294, "c": 9.939}, "sites": [["La", "18f", 0.0482, 0.2566, 0.6486], ["Mo", "3a", 0, 0, 0], ["O", "18f", 0.0375, 0.2277, 0.4046], ["O", "18f", 0.0403, 0.1754, 0.8939]], "relaxed_in": "r²SCAN", "starting_structure": "a calculated one from the Alexandria database"}, "values": {"slope_at_300_K_meV_per_K": -0.91, "zero_point_shift_meV": -881, "shift_at_300_K_meV": -1060, "change_from_0_to_300_K_meV": -179, "band_gap_at_300_K_in_r²SCAN_eV": 1.72, "by_vibrations_at_a_fixed_lattice": {"slope_at_300_K_meV_per_K": -0.94, "zero_point_shift_meV": -888, "shift_at_300_K_meV": -1073}, "by_thermal_expansion": {"slope_at_300_K_meV_per_K": 0.03, "zero_point_shift_meV": 7, "shift_at_300_K_meV": 13}, "valence_edge_at_a_fixed_lattice": {"at": "a point near k = (0.5, −0.42, 0.07)", "slope_at_300_K_meV_per_K": 0.6, "zero_point_shift_meV": 351, "shift_at_300_K_meV": 462}, "conduction_edge_at_a_fixed_lattice": {"at": "the zone-boundary point k = (0.5, 0.5, 0)", "slope_at_300_K_meV_per_K": -0.35, "zero_point_shift_meV": -537, "shift_at_300_K_meV": -611}, "frohlich_coupling": {"hole": 6.9, "electron": 10}, "frohlich_binding_meV": {"hole": 449, "electron": 648}, "frohlich_mass_m_e": {"hole": 6.4, "electron": 13}, "mean_electronic_permittivity": 4.6, "mean_static_permittivity": 31.2, "mean_polar_phonon_meV": 65, "mean_phonon_meV": 35, "rms_displacement_along_one_axis_pm": {"O": {"0 K": 6.0, "300 K": 9.2}, "Mo": {"0 K": 3.3, "300 K": 6.6}, "La": {"0 K": 3.4, "300 K": 7.6}}, "volume_change_in_a_learned_potential_percent": {"0 K": 0.47, "300 K": 0.91}, "axes_change_at_300_K_in_a_learned_potential_percent": {"a": 0.47, "c": -0.04}}, "ground_state": {"method": "r²SCAN", "program": "our DFT code", "energy_above_hull_meV_per_atom": 8, "band_gap_eV": 2.78, "magnetic_order": "none"}, "notes_on_the_results": {"notes": ["A second learned potential, PET-OMat, gives its own expansion, likewise of a structure that it relaxed, which moves the gap by +8 meV at 0 K and +16 meV at 300 K, with a slope of +0.038 meV/K.", "Halving that mesh moves the shifts at 0 and 300 K by 4 and 4 meV, and the slope by 0.00 meV/K.", "A hole couples so strongly that it may well trap itself, which this theory leaves out.", "An electron couples so strongly that it may well trap itself, which this theory leaves out.", "The valence edge's shift was taken 0.07 Å⁻¹ from it, at the nearest point that the sums' meshes hold, which makes it less sure.", "In VASP's runs for the vibrations, the gap between the wave vectors of the ground state's edges is 2.77 eV before any shift."]}, "run_times": {"this_property": ["Our DFT code, r²SCAN single point (19 atoms, 54 k-points): 9 s on 4 vCPUs (Intel Xeon 6975P-C).", "Our DFT code, r²SCAN DFPT permittivity and Born charges with their ground state (19 atoms, 54 k-points, further k-points of its own for the field's response): 15 s on 16 vCPUs (AMD EPYC).", "The learned potential PET-MAD, relaxation, and quasi-harmonic phonons in supercells (19-atom unit cell): 4.5 min on 4 vCPUs (AMD EPYC).", "Our DFT code, r²SCAN single point, 7 runs (19 atoms, 162 k-points): 7 to 10 s each on 16 vCPUs, summing to 62 s.", "Our DFT code, r²SCAN single point with band energies, 7 runs (19 atoms, 54 k-points, bands at 42 k-points): 10 to 12 s each on 16 vCPUs (AMD EPYC), summing to 74 s.", "Our DFT code, r²SCAN single point with band energies (19 atoms, 54 k-points, bands at 1 k-point): 10 s on 4 vCPUs (AMD EPYC).", "The learned potential PET-OMat, relaxation, and quasi-harmonic phonons in supercells (19-atom unit cell): 3.1 min on 4 vCPUs (AMD EPYC)."]}}